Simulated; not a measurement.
{"material": "amorphous Si₄₇Al₂₅Zn₁₆La₁₂ oxide", "nominal_atomic_percent": {"Al": 9.42, "La": 4.52, "O": 62.34, "Si": 17.7, "Zn": 6.03}, "how_its_cells_were_made": "The learned potential PET-MAD-S 1.6 cooled 6 melts of about 100 atoms (starting temperature 3700 to 4300 K) at 81 to 95 K/ps, with its pressure corrected to DFT's, to 45% of their starting temperature, and then to 300 K in a few ps. VASP, in r²SCAN+rVV10 without spin, then relaxed each glass's atoms and volume at 0 K. Springs kept the hot anions from pairing. So fast a quench leaves more disorder than a real glass has, and the composition may really crystallise or unmix.", "cell": "Number 4 of 6. One cell's values scatter about the glass's.", "atoms_in_the_cell": {"Al": 10, "La": 4, "O": 63, "Si": 18, "Zn": 6}, "structure": {"method": "A learned potential's quench, last relaxed in r²SCAN+rVV10 by our DFT code.", "cubic_cell_side_angstrom": 11.042, "positions_angstrom": {"Al": [[1.85, 6.17, 5.8], [3.22, 2.33, 8.19], [6.53, 7.94, 10.89], [6.41, 2.58, 4.99], [8.94, 1.46, 6.62], [0.64, 7.86, 3.94], [7.68, 0.86, 10.13], [8.44, 8.17, 3.82], [9.87, 6.1, 1.97], [7.68, 9.64, 6.58]], "La": [[6.9, 6.61, 7.14], [5.74, 10.17, 4.01], [0.46, 8.47, 0.62], [1.06, 10.7, 7.92]], "O": [[7.45, 0.47, 0.91], [7.1, 1.92, 6.59], [7.86, 9.55, 2.78], [0.23, 7.02, 2.43], [0.18, 6.35, 5.21], [2.97, 9.31, 8.78], [6.39, 1.33, 3.74], [5.69, 4.57, 10.54], [8.74, 5.65, 6.13], [3.48, 6.18, 1.46], [10.89, 8.76, 7.11], [2.48, 1.2, 9.35], [11.0, 4.15, 6.46], [1.79, 2.31, 7.16], [7.39, 8.55, 5.19], [6.85, 0.31, 8.72], [10.34, 1.77, 7.62], [9.98, 4.5, 4.08], [5.11, 5.38, 3.27], [2.93, 5.14, 4.89], [3.56, 10.11, 4.63], [8.42, 4.76, 10.23], [5.54, 5.08, 7.96], [1.43, 6.31, 10.7], [9.8, 6.72, 8.82], [10.63, 9.11, 9.56], [9.28, 2.43, 2.62], [4.62, 1.47, 7.55], [2.94, 8.27, 0.14], [10.63, 2.03, 0.51], [10.18, 4.53, 1.36], [0.44, 3.75, 9.0], [1.34, 9.42, 3.15], [6.16, 10.56, 6.42], [3.56, 3.75, 9.1], [2.07, 7.72, 4.99], [6.01, 6.97, 1.24], [3.58, 10.7, 0.03], [2.6, 1.9, 0.96], [9.52, 6.9, 0.39], [7.53, 3.7, 4.19], [8.93, 10.8, 6.31], [4.99, 3.5, 5.14], [10.06, 8.58, 4.22], [7.22, 2.49, 10.21], [2.28, 0.88, 3.35], [3.93, 6.26, 9.77], [2.06, 6.31, 7.52], [3.45, 3.28, 3.02], [7.35, 6.95, 9.72], [1.12, 10.72, 5.49], [5.27, 8.84, 10.11], [0.94, 11.02, 10.92], [8.43, 6.59, 2.98], [7.78, 9.09, 0.2], [4.87, 7.7, 6.6], [9.41, 2.12, 5.15], [8.35, 8.63, 7.84], [9.37, 0.48, 9.92], [0.86, 2.95, 2.61], [4.71, 7.99, 3.24], [7.18, 3.82, 1.43], [9.85, 10.48, 1.22]], "Si": [[4.05, 4.31, 4.14], [10.42, 0.51, 0.07], [2.31, 2.26, 2.53], [2.05, 10.51, 4.14], [8.22, 10.11, 1.31], [4.71, 4.83, 9.28], [4.8, 6.71, 2.28], [3.76, 9.33, 10.2], [9.91, 8.33, 8.33], [10.15, 5.21, 5.57], [2.96, 6.62, 11.04], [7.14, 3.94, 10.84], [2.43, 0.78, 10.88], [6.06, 0.83, 7.43], [8.81, 6.32, 10.09], [10.55, 3.06, 1.73], [9.07, 3.18, 4.05], [0.37, 3.03, 7.59]], "Zn": [[1.14, 5.45, 8.97], [3.48, 7.55, 7.88], [7.11, 5.17, 2.84], [10.43, 9.89, 5.5], [7.21, 2.01, 2.11], [3.89, 8.12, 5.04]]}}, "density": {"method": "The volume that VASP's r²SCAN+rVV10 gave after the learned potential's quench.", "known_error": "It was 4% from the measured density (root mean square) in 45 oxide glasses and dense films.", "g_per_cm3": 3.37}, "thermal_conductivity": {"method": "Calculated by the harmonic theory of Allen and Feldman, in r²SCAN+rVV10 without spin, by our plane-wave PAW DFT code. That relaxed the cell's atoms again at its volume, to 0.003 eV/Å, and found its force constants by perturbation theory, at 500 eV and Γ. They were interpolated to 4×4×4 wavevectors, with the long-ranged forces of the Born charges. A mode's diffusivity sums its couplings to the others by the heat flux, and we gave that sum's delta function a Gaussian's standard deviation of 1.4 meV, which is four spacings of the lower half of the modes. The modes have Bose–Einstein statistics, and the structure is frozen at every temperature. Anharmonicity, the long free paths of sound waves, any electrons' heat and a film's interfaces are left out.", "known_error": "It usually reads low, and it failed its check on films. For about 55 bulk oxide glasses at room temperature, it gave a median 0.8 of the measured value, and 0.65 to 1.1 for eight in ten. About a quarter of those were measured as diffusivities, which we multiplied by our own heat capacities. For 19 oxide and nitride films the median was 0.8 too, but that range was 0.5 to 1.6, and it predicted the changes between one laboratory's films no better than assuming none. In–Zn and In–Ga–Zn oxides read 0.45 to 0.75, and no oxide of Hf or Zr could be checked. Other temperatures are nearly unchecked, and the cold values can be much lower still, as Si₃N₄'s was at 100 K.", "at_300_k_w_per_m_k": 0.797, "along_x_y_and_z_at_300_k_w_per_m_k": [0.836, 0.878, 0.677], "by_temperature_w_per_m_k": {"100 K": 0.414, "150 K": 0.565, "200 K": 0.669, "250 K": 0.743, "300 K": 0.797, "400 K": 0.869, "500 K": 0.913, "600 K": 0.941}}, "dielectric_response": {"method": "Perturbation theory in r²SCAN+rVV10 by our DFT code, on a shifted 2×2×2 mesh, with the ions' part from the harmonic modes at Γ. One soft mode can dominate that part in a cell.", "known_error": "These weren't themselves checked against measurements. In 356 oxide cells both constants were a median 2% above those of a method in VASP, whose static constant erred by about 25% against measured oxides. That one was 1.6 to 1.8 times too high for five of nine films with much La or Zr, and only 0.4 to 0.6 of the four highest measured constants, those of Nb₂O₅, SrTa₂O₆, LaLuO₃ and a bismuth borate.", "electronic_dielectric_constant": 2.71, "static_dielectric_constant": 7.69, "mean_born_charges_e": {"Al": 2.74, "La": 3.91, "O": -1.79, "Si": 3.23, "Zn": 1.97}}, "run_times": ["r²SCAN+rVV10 relaxation, perturbation theory with a field and Allen–Feldman sums in our DFT code (101 atoms): 418 s on 16 vCPUs (AMD EPYC)."]}